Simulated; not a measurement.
{"formula": "CsCaBiO3", "space_group": "P2_1/m", "property": "band gap", "method": {"name": "HSE06, without phonons or spin–orbit coupling, but for the values that name the coupling", "program": "dft", "known_error": "In our tests on 150 semiconductors to which it gave 1 to 4 eV, HSE06 missed the measured gap by 0.3 eV on average, and was up to about 1 eV too narrow in ionic ones."}, "notes": ["The change that spin–orbit coupling makes to the gap is from HSE06 made self-consistent with it.", "Coordinates of k are in the reciprocal axes of the conventional cell."], "caution": "The crystal's structure or ground state is in some doubt; see the notes after the results.", "structure": {"cell": {"a": 6.195, "b": 4.588, "c": 9.334, "beta": 83.3}, "sites": [["Cs", "2e", 0.1668, 0.25, 0.3279], ["Ca", "2e", 0.7855, 0.25, 0.0104], ["Bi", "2e", 0.3344, 0.25, 0.732], ["O", "2e", 0.154, 0.25, 0.9373], ["O", "2e", 0.6305, 0.25, 0.8067], ["O", "2e", 0.6844, 0.25, 0.2523]], "relaxed_in": "r²SCAN+rVV10", "starting_structure": "a calculated one from the Alexandria database"}, "values": {"band_gap_eV": 3.45, "gap_type": "indirect", "valence_top_at": "zone-boundary point k = (0.5, 0.5, 0.5)", "conduction_bottom_at": "zone-boundary point k = (0.5, 0, 0.5)", "least_direct_gap_eV": 3.72, "least_direct_gap_at": "zone-boundary point k = (0, 0.5, 0)", "band_gap_with_spin_orbit_eV": 3.42, "least_direct_gap_with_spin_orbit_eV": 3.56}, "ground_state": {"method": "r²SCAN+rVV10", "program": "dft", "energy_above_hull_meV_per_atom": 75, "band_gap_eV": 2.77, "band_gap_with_spin_orbit_eV": 2.74, "magnetic_order": "none"}, "notes_on_the_results": {"notes": ["The remaining notes are on the crystal's structure and ground state.", "The crystal's relaxation moved far from the starting structure."]}, "run_times": {"this_property": ["HSE06 single point with band energies, 2 runs (12 atoms): 16 s (36 k-points, bands at 5 k-points) and 17 s (18 k-points, bands at 3 k-points) on 16 vCPUs (Intel Xeon).", "HSE06+SOC single point with band energies (12 atoms, 18 k-points, bands at 3 k-points): 76 s on 16 vCPUs (Intel Xeon).", "Together these used 29 vCPU-minutes."]}}